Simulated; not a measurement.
{"formula": "TiCu2P2", "space_group": "P6_3/mmc", "property": "Bader charges", "method": {"name": "r²SCAN, with Bader's analysis of the density", "program": "our DFT code", "known_error": "In our tests on over 100 crystals, our DFT code's and VASP's mean charges of an element differed by 0.01 e in the median, and by about 0.3 e at most, in perchlorates, where our DFT code's match a calculation with all the electrons."}, "notes": ["A Bader charge is not an oxidation state: in a salt it's usually smaller, and in an alloy it also counts how the atoms share the space.", "Our own script averages the atoms' charges, and gives any maximum of the density on a bond between two like atoms of a non-metal or metalloid to those atoms.", "Electrons between the atoms, as in an electride, count as an atom's unless the density has a maximum there."], "caution": "The crystal's structure or ground state is in some doubt; see the notes after the results.", "values": {"mean_charges_e": {"Ti": 1.53, "Cu": 0.28, "P": -1.04}, "mean_basin_volumes_Å3": {"Ti": 10.3, "Cu": 12.0, "P": 18.7}}, "structure": {"cell": {"a": 3.72, "c": 11.963}, "sites": [["Ti", "2b", 0, 0, 0.25], ["Cu", "4f", "1/3", "2/3", 0.0698], ["P", "4f", "1/3", "2/3", 0.6294]], "relaxed_in": "r²SCAN", "starting_structure": "a calculated one from the Open Quantum Materials Database"}, "ground_state": {"method": "r²SCAN", "program": "our DFT code", "energy_above_hull_meV_per_atom": 67, "magnetic_order": "antiferromagnetic", "kind_of_order_is_decided_in_this_method": false}, "notes_on_the_results": {"notes": ["The remaining notes are on the crystal's structure and ground state.", "The crystal lies 67 meV per atom above another structure of this formula, one built by analogy with a form of HfCu₂P₂, in space group P-3m1.", "The magnetic order is undecided, since the lowest states are too close to rank with confidence. DFT often gives a metal weak moments that the real one lacks, so this one's may not be real."]}, "run_times": {"this_property": ["Our DFT code, r²SCAN single point with Bader charges (20 atoms, 507 k-points, spin-polarised): 71 s on 16 vCPUs (Intel Xeon)."]}}